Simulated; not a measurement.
{"formula": "Co2Ir", "space_group": "C2/m", "property": "electric field gradients and quadrupole couplings", "method": {"name": "r²SCAN", "program": "dft", "known_error": "These runs use the DFT code's usual PAW data, as the ground state did."}, "notes": ["The gradients are for atoms at rest. Vzz is the tensor's principal value of largest size. A coupling is the size of eQVzz/h, for the isotope's tabulated quadrupole moment Q (Stone, IAEA, INDC(NDS)-0833, 2021). A site's number counts its element's sites in the structure's order.", "Spin–orbit coupling is left out, which can move the gradients at and beside Ir. In our tests it moved some heavy elements' by next to nothing, and Bi's in Bi₂Se₃ by over half.", "The gradients are those of the magnetic state, whose order, uneven filling of the orbitals or slight distortion can give a site a gradient or an asymmetry that the structure's symmetry forbids. Where it makes a site's atoms differ, the largest is given. An NQR line leaves out the hyperfine field of that order, which would split it.", "The remaining notes are on the crystal's structure and ground state.", "r²SCAN puts the magnetic metals Cr, Fe and Co too low in energy beside many of their compounds, so one that has been made can seem unstable, most of all where that element is among its competing phases.", "r²SCAN can give a metal moments that are too large, or that the real one lacks, and can choose the wrong order."], "caution": "Some of these results are doubtful; see the notes after them.", "values": {"sites": {"Co1": {"Vzz_1e21_V_per_m2": 3.64, "asymmetry": 0.75, "isotope": "59Co", "quadrupole_coupling_size_MHz": 37.0, "highest_NQR_line_MHz": 7.45}, "Co2": {"Vzz_1e21_V_per_m2": 1.52, "asymmetry": 0.61, "isotope": "59Co", "quadrupole_coupling_size_MHz": 15.4, "highest_NQR_line_MHz": 3.17}, "Ir": {"Vzz_1e21_V_per_m2": 4.21, "asymmetry": 0.2, "Vzz_axis": "at 40° to its shortest bond (to Co)", "isotope": "191Ir", "quadrupole_coupling_size_MHz": 83.1, "highest_NQR_line_MHz": 41.8}}}, "structure": {"cell": {"a": 9.321, "b": 2.661, "c": 6.126, "beta": 106.24}, "sites": [["Co", "4i", 0.0285, 0, 0.2765], ["Co", "4i", 0.3602, 0, 0.9695], ["Ir", "4i", 0.3154, 0, 0.3668]], "relaxed_in": "r²SCAN", "starting_structure": "a calculated one from the Alexandria database"}, "ground_state": {"method": "r²SCAN", "program": "dft", "energy_above_hull_meV_per_atom": 19, "magnetic_order": "ferromagnetic"}, "notes_on_the_results": {"notes": ["By Löwdin's projections in the DFT code, Ir's d orbitals hold 8.04 electrons, and dxy + dx²−y² − (dxz + dyz)/2 − dz² is −0.19, with z along the axis of Vzz. These counts move charge from anions to cations, so they compare only between sites with like neighbours, and to about 0.03 electron. A positive imbalance makes Vzz more positive, but uneven p orbitals, which aren't counted, often outweigh it.", "The gradient at Ir is less sure than the known error says.", "At Co1 and Co2, a coarser mesh of k-points may change the gradient by up to a quarter, or by 0.04 × 10²¹ V/m² where it is small."]}, "run_times": {"this_property": ["r²SCAN single point with electric field gradients (6 atoms, 6,144 k-points, spin-polarised): 70 s on 16 vCPUs (Intel Xeon).", "r²SCAN single point with electric field gradients on a coarser k-mesh as a check (6 atoms, 2,880 k-points, spin-polarised): 1.9 min on 16 vCPUs (Intel Xeon).", "r²SCAN single point (6 atoms, 1,152 k-points, spin-polarised): 35 s on 16 vCPUs (AMD EPYC).", "Together these used 58 vCPU-minutes."]}}